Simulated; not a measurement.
{"formula": "Cu4In3AlSe8", "space_group": "P1", "property": "infrared spectrum", "method": {"name": "r²SCAN, from the harmonic vibrations at Γ and the Born charges", "program": "dft", "known_error": "In our tests of r²SCAN on 200 measured infrared and Raman lines of 41 crystals, half of the frequencies were within 1.6% and nine in ten within 7%, soft ones worst, but no intensity was compared with a measurement."}, "notes": ["By symmetry, the optical modes are 45A, seen in both Raman and infrared spectra.", "Only a few kinds of bond are examined in naming a mode's motion, so it may also stretch others.", "The lines are at their harmonic, transverse frequencies. Stability away from Γ wasn't calculated. Intensities are areas, averaged over directions and for a mole of the formula as it's written. A relative one has the largest as 100. Only the main shares of the kinetic energy are given.", "The remaining notes are on the crystal's structure and ground state.", "r²SCAN puts Cu's and Ag's filled d levels too high, so such a compound's gap is typically 0.6 to 1.1 eV too narrow, and can close."], "caution": "Some of these results are doubtful; see the notes after them.", "structure": {"cell": {"a": 5.749, "b": 7.049, "c": 10.761, "alpha": 90.12, "beta": 74.51, "gamma": 65.94}, "sites": [["Cu", "1a", 0, 0, 0], ["Cu", "1a", 0.1216, 0.1317, 0.6359], ["Cu", "1a", 0.4911, 0.5154, 0.5113], ["Cu", "1a", 0.6203, 0.6337, 0.1257], ["In", "1a", 0.2436, 0.2579, 0.2559], ["In", "1a", 0.3764, 0.3822, 0.8757], ["In", "1a", 0.8658, 0.8826, 0.3855], ["Al", "1a", 0.7485, 0.7571, 0.7556], ["Se", "1a", 0.0646, 0.8212, 0.5824], ["Se", "1a", 0.192, 0.929, 0.1792], ["Se", "1a", 0.3131, 0.0494, 0.815], ["Se", "1a", 0.4141, 0.2142, 0.461], ["Se", "1a", 0.5906, 0.3169, 0.0656], ["Se", "1a", 0.7085, 0.4501, 0.6821], ["Se", "1a", 0.7719, 0.5723, 0.317], ["Se", "1a", 0.912, 0.7076, 0.9435]], "relaxed_in": "r²SCAN", "starting_structure": "a calculated one from the Materials Project"}, "values": {"infrared_active_lines": 45, "strongest_line_cm-1": 331, "its_intensity_km_per_mol": 351, "total_intensity_km_per_mol": 2689, "highest_polar_longitudinal_frequency_cm-1": 352, "lines": [{"frequency_cm-1": 50, "symmetry": "A", "relative_intensity": 0, "raman_active": true, "kinetic_energy": "In 42%, Se 39%, Cu 18%"}, {"frequency_cm-1": 51, "symmetry": "A", "relative_intensity": 0, "raman_active": true, "kinetic_energy": "Cu 44%, Se 43%"}, {"frequency_cm-1": 58, "symmetry": "A", "relative_intensity": 0, "raman_active": true, "kinetic_energy": "Cu 42%, Se 34%, In 24%"}, {"frequency_cm-1": 59, "symmetry": "A", "relative_intensity": 0, "raman_active": true, "kinetic_energy": "Cu 43%, Se 34%, In 23%"}, {"frequency_cm-1": 59, "symmetry": "A", "relative_intensity": 0, "raman_active": true, "kinetic_energy": "Cu 47%, Se 35%, In 18%"}, {"frequency_cm-1": 61, "symmetry": "A", "relative_intensity": 0, "raman_active": true, "kinetic_energy": "Cu 39%, Se 35%, In 26%"}, {"frequency_cm-1": 63, "symmetry": "A", "relative_intensity": 0, "raman_active": true, "kinetic_energy": "Cu 35%, Se 34%, In 30%"}, {"frequency_cm-1": 65, "symmetry": "A", "relative_intensity": 0, "raman_active": true, "kinetic_energy": "In 41%, Se 32%, Cu 26%"}, {"frequency_cm-1": 70, "symmetry": "A", "relative_intensity": 2, "raman_active": true, "kinetic_energy": "In 37%, Cu 34%, Se 29%"}, {"frequency_cm-1": 75, "symmetry": "A", "relative_intensity": 0, "raman_active": true, "kinetic_energy": "In 44%, Se 31%, Cu 25%"}, {"frequency_cm-1": 77, "symmetry": "A", "relative_intensity": 0, "raman_active": true, "kinetic_energy": "In 39%, Se 30%, Cu 30%"}, {"frequency_cm-1": 84, "symmetry": "A", "relative_intensity": 0, "raman_active": true, "kinetic_energy": "In 33%, Se 32%, Cu 31%"}, {"frequency_cm-1": 88, "symmetry": "A", "relative_intensity": 2, "raman_active": true, "kinetic_energy": "Cu 37%, Se 37%, In 18%"}, {"frequency_cm-1": 90, "symmetry": "A", "relative_intensity": 0, "raman_active": true, "kinetic_energy": "Cu 53%, Se 33%"}, {"frequency_cm-1": 112, "symmetry": "A", "relative_intensity": 1, "raman_active": true, "kinetic_energy": "Se 39%, Cu 36%, In 21%"}, {"frequency_cm-1": 115, "symmetry": "A", "relative_intensity": 2, "raman_active": true, "kinetic_energy": "Cu 42%, Se 42%"}, {"frequency_cm-1": 135, "symmetry": "A", "relative_intensity": 2, "raman_active": true, "kinetic_energy": "Cu 61%, In 22%, Se 16%", "motion": "stretches Cu–Se"}, {"frequency_cm-1": 138, "symmetry": "A", "relative_intensity": 3, "raman_active": true, "kinetic_energy": "Cu 69%, In 18%", "motion": "stretches Cu–Se"}, {"frequency_cm-1": 142, "symmetry": "A", "relative_intensity": 11, "raman_active": true, "kinetic_energy": "Cu 62%, Se 24%", "motion": "stretches Cu–Se"}, {"frequency_cm-1": 145, "symmetry": "A", "relative_intensity": 13, "raman_active": true, "kinetic_energy": "Cu 55%, Se 32%", "motion": "stretches Cu–Se"}, {"frequency_cm-1": 159, "symmetry": "A", "relative_intensity": 16, "raman_active": true, "kinetic_energy": "Cu 46%, Se 33%, In 18%", "motion": "stretches Cu–Se"}, {"frequency_cm-1": 169, "symmetry": "A", "relative_intensity": 1, "raman_active": true, "kinetic_energy": "Se 95%", "motion": "stretches Cu–Se"}, {"frequency_cm-1": 172, "symmetry": "A", "relative_intensity": 1, "raman_active": true, "kinetic_energy": "Se 96%"}, {"frequency_cm-1": 174, "symmetry": "A", "relative_intensity": 10, "raman_active": true, "kinetic_energy": "Se 80%, Cu 19%", "motion": "stretches Cu–Se"}, {"frequency_cm-1": 175, "symmetry": "A", "relative_intensity": 3, "raman_active": true, "kinetic_energy": "Se 72%, Cu 27%", "motion": "stretches Cu–Se"}, {"frequency_cm-1": 177, "symmetry": "A", "relative_intensity": 10, "raman_active": true, "kinetic_energy": "Se 69%, Cu 28%", "motion": "stretches Cu–Se"}, {"frequency_cm-1": 179, "symmetry": "A", "relative_intensity": 77, "raman_active": true, "kinetic_energy": "Se 61%, Cu 33%", "motion": "stretches Cu–Se"}, {"frequency_cm-1": 181, "symmetry": "A", "relative_intensity": 29, "raman_active": true, "kinetic_energy": "Se 68%, Cu 29%", "motion": "stretches Cu–Se"}, {"frequency_cm-1": 182, "symmetry": "A", "relative_intensity": 32, "raman_active": true, "kinetic_energy": "Se 72%, Cu 25%", "motion": "stretches Cu–Se"}, {"frequency_cm-1": 184, "symmetry": "A", "relative_intensity": 3, "raman_active": true, "kinetic_energy": "Se 71%, Cu 26%", "motion": "stretches Cu–Se"}, {"frequency_cm-1": 185, "symmetry": "A", "relative_intensity": 9, "raman_active": true, "kinetic_energy": "Se 68%, Cu 29%", "motion": "stretches Cu–Se"}, {"frequency_cm-1": 186, "symmetry": "A", "relative_intensity": 12, "raman_active": true, "kinetic_energy": "Se 73%, Cu 24%", "motion": "stretches Cu–Se"}, {"frequency_cm-1": 195, "symmetry": "A", "relative_intensity": 0, "raman_active": true, "kinetic_energy": "Se 96%"}, {"frequency_cm-1": 202, "symmetry": "A", "relative_intensity": 9, "raman_active": true, "kinetic_energy": "Se 69%, In 29%"}, {"frequency_cm-1": 205, "symmetry": "A", "relative_intensity": 73, "raman_active": true, "kinetic_energy": "Se 65%, In 33%"}, {"frequency_cm-1": 205, "symmetry": "A", "relative_intensity": 57, "raman_active": true, "kinetic_energy": "Se 64%, In 34%"}, {"frequency_cm-1": 205, "symmetry": "A", "relative_intensity": 42, "raman_active": true, "kinetic_energy": "Se 66%, In 32%"}, {"frequency_cm-1": 211, "symmetry": "A", "relative_intensity": 11, "raman_active": true, "kinetic_energy": "Se 67%, In 32%"}, {"frequency_cm-1": 212, "symmetry": "A", "relative_intensity": 12, "raman_active": true, "kinetic_energy": "Se 66%, In 32%"}, {"frequency_cm-1": 214, "symmetry": "A", "relative_intensity": 35, "raman_active": true, "kinetic_energy": "Se 71%, In 26%"}, {"frequency_cm-1": 218, "symmetry": "A", "relative_intensity": 3, "raman_active": true, "kinetic_energy": "Se 68%, In 30%"}, {"frequency_cm-1": 219, "symmetry": "A", "relative_intensity": 7, "raman_active": true, "kinetic_energy": "Se 65%, In 33%"}, {"frequency_cm-1": 331, "symmetry": "A", "relative_intensity": 100, "raman_active": true, "kinetic_energy": "Al 82%, Se 17%", "motion": "stretches Al–Se"}, {"frequency_cm-1": 342, "symmetry": "A", "relative_intensity": 88, "raman_active": true, "kinetic_energy": "Al 82%, Se 18%", "motion": "stretches Al–Se"}, {"frequency_cm-1": 346, "symmetry": "A", "relative_intensity": 90, "raman_active": true, "kinetic_energy": "Al 82%, Se 17%", "motion": "stretches Al–Se"}]}, "ground_state": {"method": "r²SCAN", "program": "dft", "energy_above_hull_meV_per_atom": 3, "magnetic_order": "none"}, "notes_on_the_results": {"notes": ["The second strongest line, at 346 cm⁻¹, is 90% as strong as the strongest, so a small error could make them change places.", "The Born charges, as means over directions and each element's atoms, are 1.02 for Cu, 2.84 for In, 2.52 for Al and −1.89 for Se. A line's dipole needn't follow from the mean Born charges, since their principal values run from −2.75 to −1.25 for Se."]}, "run_times": {"this_property": ["r²SCAN DFPT Γ-point phonons, permittivity and Born charges with their ground state (16 atoms, 120 k-points, further k-points of its own for the field's response): 12 min on 16 vCPUs (AMD EPYC)."]}}